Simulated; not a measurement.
{"formula": "ZrMoN2", "space_group": "Pnma", "property": "plasma frequency and Fermi velocity", "method": {"name": "r²SCAN", "program": "The DFT code and BoltzTraP2 26.3.1", "known_error": "In our tests on 28 metals, its plasma frequencies missed the measured ones by 13% in the median and were mostly too high, most of all in the magnets Fe and FeSn, at 1.7 and 2.6 times the measured."}, "notes": ["BoltzTraP2 interpolated the bands from 532 irreducible k-points. The sums over the Fermi surface are at 300 K, without spin–orbit coupling. The plasma frequency is Drude's, unscreened. All electrons are taken to have one mean free path λ, which isn't calculated. Correlations that make electrons heavier are left out."], "structure": {"cell": {"a": 5.521, "b": 3.051, "c": 10.464}, "sites": [["Zr", "4c", 0.088, 0.25, 0.1522], ["Mo", "4c", 0.4293, 0.25, 0.9072], ["N", "4c", 0.1602, 0.25, 0.7548], ["N", "4c", 0.277, 0.25, 0.5]], "relaxed_in": "r²SCAN", "starting_structure": "a calculated one from the Alexandria database"}, "values": {"plasma_frequency_eV": 2.79, "rms_fermi_velocity_1e5_m_per_s": 3.34, "resistivity_times_mean_free_path_1e-16_ohm_m2": 23.6, "lowest_plasma_frequency_eV": 2.51, "highest_plasma_frequency_eV": 3.18, "resistivity_times_mean_free_path_along_best_axis_1e-16_ohm_m2": 19.9, "resistivity_times_mean_free_path_along_worst_axis_1e-16_ohm_m2": 26.5}, "ground_state": {"method": "r²SCAN", "program": "dft", "energy_above_hull_meV_per_atom": 0, "magnetic_order": "none"}, "notes_on_the_results": {"notes": ["The plasma frequency is 3.18 eV along b, 2.65 along c and 2.51 along a, with a root mean square of 2.79.", "The resistivity times λ is 19.9 × 10⁻¹⁶ Ω m² along b, 25.4 along c and 26.5 along a, with a harmonic mean of 23.6."]}, "run_times": {"this_property": ["r²SCAN single point with band energies, 5 runs (16 atoms, 264 k-points): from 8 s (bands at 84 k-points) to 20 s (bands at 532 k-points) on 16 vCPUs (AMD EPYC), summing to 73 s.", "BoltzTraP2, band interpolation and Boltzmann transport, 3 runs (16 atoms): from 4 s (7 bands, 84 irreducible k-points) to 4 s (7 bands, 532 irreducible k-points) on 4 vCPUs (Intel Xeon), summing to 12 s.", "Together these used 20 vCPU-minutes."]}}